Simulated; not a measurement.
{"formula": "Li2PbI4", "space_group": "C2/m", "property": "spin–orbit splittings at the band edges", "method": {"name": "r²SCAN with spin–orbit coupling", "program": "dft", "known_error": "In our tests on 11 semiconductors with no atom heavier than tellurium, r²SCAN's split-off energies were typically 5% under the measured ones (in Carrier and Wei, arXiv:cond-mat/0403409), while its gaps are usually too narrow, and its spin splittings have had only one test against measurement (Sakano et al., arXiv:1205.3005)."}, "notes": ["The bands, and so the gap, were made self-consistent with spin–orbit coupling, with no atom moved.", "The crystal has an inversion, which with time reversal keeps every level twofold, so no band's spins are split.", "Coordinates of k are in the reciprocal axes of the conventional cell.", "The remaining notes are on the crystal's structure and ground state.", "Without spin–orbit coupling, the gap in r²SCAN+rVV10 of a halide of Tl or Pb is typically about 10% too narrow.", "With spin–orbit coupling a gap in r²SCAN+rVV10 is usually too narrow, so it needn't be nearer the real one than the gap without."], "caution": "The crystal's structure or ground state is in some doubt; see the notes after the results.", "structure": {"cell": {"a": 15.626, "b": 4.578, "c": 7.337, "beta": 111.92}, "sites": [["Li", "4i", 0.2826, 0, 0.3343], ["Pb", "2a", 0, 0, 0], ["I", "4i", 0.1287, 0, 0.4592], ["I", "4i", 0.3614, 0, 0.034]], "relaxed_in": "r²SCAN+rVV10", "starting_structure": "a calculated one from the Alexandria database"}, "values": {"r²SCAN_gap_without_the_coupling_eV": 2.81, "r²SCAN_gap_with_the_coupling_eV": 2.12, "valence_top_at": "zone-boundary point k = (1, 0, 0)", "conduction_bottom_at": "zone-boundary point k = (1, 0, 0)", "valence_spin_splitting_meV": 0, "valence_spin_splitting_coefficient_α_eV_Å": 0, "conduction_spin_splitting_meV": 0, "conduction_spin_splitting_coefficient_α_eV_Å": 0}, "ground_state": {"method": "r²SCAN+rVV10", "program": "dft", "energy_above_hull_meV_per_atom": 27, "magnetic_order": "none"}, "notes_on_the_results": {"notes": ["Without the coupling, the conduction edge at the zone-boundary point k = (1, 0, 0) has three levels within 1.16 eV. With it, the second pair of levels there lies 1.34 eV higher than the first, and the third 1.92 eV higher. The closest fit to one threefold level has a split-off energy of 1.38 eV. That doesn't count as a value, since levels so far apart may be unrelated, and fit by chance.", "Without the coupling, the valence edge isn't a threefold level that lies clear of the other bands, so it gets no split-off energy.", "The remaining notes are on the crystal's structure and ground state.", "The crystal's relaxation moved far from the starting structure."]}, "run_times": {"this_property": ["r²SCAN single point, 2 runs (7 atoms): 6 s (45 k-points) and 10 s (160 k-points) on 4 vCPUs (AMD EPYC).", "r²SCAN single point with band energies, 2 runs (7 atoms, 45 k-points): 6 s (bands at 18 k-points) and 27 s (bands at 104 k-points) on 4 vCPUs.", "r²SCAN+SOC single point with band energies (7 atoms, 45 k-points, with a search for the band edges over many further k-points): 14 s on 16 vCPUs (Intel Xeon).", "Together these used 7.0 vCPU-minutes."]}}